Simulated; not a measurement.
{"formula": "C21H15NO3", "space_group": "P-1", "property": "band gap", "method": {"name": "HSE06, without phonons or spin–orbit coupling, but for the values that name the coupling", "program": "dft", "known_error": ""}, "notes": ["Coordinates of k are in the reciprocal axes of the conventional cell."], "structure": {"cell": {"a": 6.225, "b": 11.279, "c": 11.314, "alpha": 75.84, "beta": 90.33, "gamma": 74.28}, "sites": [["C", "2i", 0.0005, 0.2763, 0.4748], ["C", "2i", -0.0049, 0.9305, 0.1662], ["C", "2i", 0.0388, 0.0002, 0.2451], ["C", "2i", 0.0431, 0.2652, 0.0935], ["C", "2i", 0.0453, 0.4784, 0.677], ["C", "2i", 0.1314, 0.757, 0.8255], ["C", "2i", 0.1329, 0.8801, 0.75], ["C", "2i", 0.1495, 0.4218, 0.3208], ["C", "2i", 0.1512, 0.8185, 0.1591], ["C", "2i", 0.1743, 0.2964, 0.3989], ["C", "2i", 0.1853, 0.6251, 0.5265], ["C", "2i", 0.2081, 0.5016, 0.6017], ["C", "2i", 0.2396, 0.9551, 0.3186], ["C", "2i", 0.3019, 0.8914, 0.6751], ["C", "2i", 0.3104, 0.6499, 0.825], ["C", "2i", 0.3215, 0.4394, 0.2461], ["C", "2i", 0.3529, 0.7753, 0.2305], ["C", "2i", 0.3965, 0.8438, 0.3103], ["C", "2i", 0.3801, 0.1866, 0.0117], ["C", "2i", 0.4849, 0.7849, 0.6724], ["C", "2i", 0.4929, 0.6629, 0.7512], ["H", "2i", 0.0171, 0.1815, 0.5321], ["H", "2i", 0.0602, 0.3841, 0.7353], ["H", "2i", 0.1604, 0.0347, 0.8911], ["H", "2i", 0.1161, 0.7649, 0.0976], ["H", "2i", 0.1884, 0.5392, 0.9389], ["H", "2i", 0.2755, 0.0092, 0.3796], ["H", "2i", 0.3169, 0.6423, 0.4682], ["H", "2i", 0.3038, 0.9834, 0.6177], ["H", "2i", 0.3092, 0.5319, 0.1852], ["H", "2i", 0.3043, 0.2113, 0.9187], ["H", "2i", 0.3553, 0.4253, 0.5983], ["H", "2i", 0.4461, 0.2633, 0.024], ["H", "2i", 0.4746, 0.6884, 0.2237], ["H", "2i", 0.5114, 0.0971, 0.03], ["H", "2i", 0.5526, 0.811, 0.3672], ["O", "2i", 0.0321, 0.3697, 0.0229], ["O", "2i", 0.2175, 0.1649, 0.0978], ["O", "2i", 0.3233, 0.5333, 0.8907], ["N", "2i", 0.3534, 0.197, 0.4012]], "relaxed_in": "r²SCAN+rVV10", "starting_structure": "a measured one from the Crystallography Open Database"}, "values": {"band_gap_eV": 2.75, "gap_type": "direct", "valence_top_at": "zone-boundary point k = (0.5, 0.5, 0)", "conduction_bottom_at": "zone-boundary point k = (0.5, 0.5, 0)", "least_direct_gap_eV": 2.75, "band_gap_with_spin_orbit_eV": 2.75}, "ground_state": {"method": "r²SCAN+rVV10", "program": "dft", "energy_above_hull_meV_per_atom": 198, "band_gap_eV": 2.13, "magnetic_order": "none"}, "notes_on_the_results": {"notes": ["The conduction bands are as low at the zone-boundary point k = (0.5, 0.5, 0.5), to within 0.01 eV.", "Spin–orbit coupling doesn't change the gap in r²SCAN on this structure, and so is taken not to change HSE06's.", "The remaining notes are on the crystal's structure and ground state.", "Its volume ends 7% smaller than in the measured structure from which it began. The calculation leaves out thermal and zero-point expansion."]}, "run_times": {"this_property": ["HSE06 single point with band energies (80 atoms, 12 k-points, bands at 4 k-points): 50 s on 32 vCPUs (Intel Xeon).", "r²SCAN single point, 2 runs (80 atoms): 17 s (72 k-points) and 24 s (16 k-points) on 16 vCPUs.", "r²SCAN single point with band energies, 3 runs (80 atoms, 16 k-points): from 9 s (bands at 15 k-points) to 65 s (bands at 46 k-points) on 16 vCPUs, summing to 2.2 min.", "r²SCAN+SOC single point with band energies (80 atoms, 16 k-points, with a search for the band edges over many further k-points): 93 s on 16 vCPUs (Intel Xeon).", "Together these used 97 vCPU-minutes.", "Of these, the runs added for a study of the band edges with spin–orbit coupling (methods run: r²SCAN, r²SCAN+SOC) used 71 vCPU-minutes.", "A calculation may also rest on runs that weren't added for it."]}}